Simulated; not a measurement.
{"formula": "MnTi3S6", "space_group": "R-3", "property": "orbital make-up of the electronic states", "method": {"name": "r²SCAN, with Löwdin's projections of the states", "program": "our DFT code", "known_error": "In our tests on 61 crystals, our DFT code and VASP agreed within 0.05 eV on a centre and 1 point on a share nine times in ten, but another choice of orbitals often changes a share by 10 to 60% of itself, and typically moves a centre by 0.1 eV, or by 0.3 for an early metal's d and 0.7 for a metal's p."}, "notes": ["Our DFT code projects the states on free atoms' orbitals, made orthogonal by Löwdin's method, and our own script averages over energy, so counts and shares are approximate.", "A shell's centre is the mean energy of the middle 80% of its filled states, over all its element's atoms, and its marks are the means around their 10% and 90% points. Its count includes its share of the bonds, so a formally empty shell has one too.", "Energies are from the Fermi level, and states are counted down to −12 eV, or −17 for Ti 3d and S 3p. A shell may have gaps between its marks, so its centre is a mean and needn't be a level. Weight in a distant band can pull a mark far out, and the centre too.", "Densities of states are of both spins, and are converged to about 5%, except beside narrow peaks and in dips. Those at the Fermi level are averaged over about 0.1 eV, so beside a steep edge they take in its tail.", "The rest of the states lies in shells that aren't named, such as most elements' outer s, or in no orbital, as between the atoms. Most metals' empty p shells aren't projected on, so their neighbours' counts and shares take in part of that weight.", "The remaining notes are on the crystal's structure and ground state.", "Without a U, r²SCAN can turn an insulating sulfide or selenide with moments into a metal, as r²SCAN did GaV₄S₈ in our tests, though most such metals had no gap in HSE06 either.", "r²SCAN can give a metal moments that are too large, or that the real one lacks, and can choose the wrong order."], "structure": {"cell": {"a": 5.954, "c": 17.903}, "sites": [["Mn", "3a", 0, 0, 0], ["Ti", "3b", 0, 0, 0.5], ["Ti", "6c", 0, 0, 0.1698], ["S", "18f", 0.0026, 0.3331, 0.0865]], "relaxed_in": "r²SCAN", "starting_structure": "a calculated one from the Alexandria database"}, "values": {"filled_shells": {"Mn 3d": {"electrons_per_atom": 5.3, "centre_eV": -3.44, "lower_mark_eV": -5.2, "upper_mark_eV": -1.3}, "Ti 3d": {"electrons_per_atom": 2.7, "centre_eV": -3.34, "lower_mark_eV": null, "upper_mark_eV": -0.3}, "S 3p": {"electrons_per_atom": 4.7, "centre_eV": -3.94, "lower_mark_eV": -5.8, "upper_mark_eV": -2.0}}, "states_at_the_fermi_level_per_eV_per_atom": 0.44, "mean_states_per_eV_per_atom_in_ranges_from_the_fermi_level": {"−1.5 to 0 eV": 0.27, "−0.3 to 0 eV": 0.36, "0 to 0.3 eV": 0.47, "0 to 1.5 eV": 0.81}, "shares_at_the_fermi_level_percent": {"Ti 3d": 81, "S 3p": 11, "Mn 3d": 4, "the rest": 4}, "states_at_the_fermi_level_per_eV_per_atom_of_its_element": {"Mn 3d": 0.2, "Ti 3d": 1.19, "S 3p": 0.08}}, "ground_state": {"method": "r²SCAN", "program": "our DFT code", "energy_above_hull_meV_per_atom": 0, "magnetic_order": "ferrimagnetic"}, "notes_on_the_results": {"notes": ["Part of Ti 3d lies far down, among the s bands, which pull its lower mark down to −8.3 eV, so that isn't given as a value.", "Within 1.5 eV of the Fermi level the density of states, per eV and atom and averaged over about 0.1 eV, is highest (1.18) at +1.25 eV. Within 1.5 eV of the Fermi level it is lowest (0.17) at −0.55 eV."]}, "run_times": {"this_property": ["Our DFT code, r²SCAN single point with density of states (10 atoms, 7×7×7 k-mesh, 13×13×13 k-mesh for the density of states, spin-polarised): 65 s on 16 vCPUs (AMD EPYC)."]}}